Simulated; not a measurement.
{"formula": "CuMgO2", "space_group": "Cmme", "property": "phonon spectrum", "method": {"name": "harmonic phonons by finite displacements in r²SCAN", "program": "The DFT code for the forces and phonopy 4.13 for the interpolation, with our own scripts for the force constants and sums", "known_error": "In our tests of r²SCAN on magnetic insulators, mostly with a U, the highest optical frequency at Γ, without any longitudinal shift, was typically 1% from the measured one and at worst 35% (17 crystals), and the entropy, which lacks the spins' part, up to 22% too low (4)."}, "notes": ["The force constants are from frozen waves at 8 distinct wavevectors, on a superlattice that is at least 11 Å across.", "The LO–TO splitting is from Born charges and ε∞ found by perturbation theory with PBEsol+U, on the crystal as relaxed in PBEsol+U, with a U of 7 eV on Cu, so the longitudinal modes and the highest frequency are less sure than the rest.", "The optical frequencies at Γ are without the shift of the longitudinal modes.", "The sums over the modes are given whether or not the crystal survives to each temperature, and leave out anharmonicity, thermal expansion and the spins' part.", "An instability between the calculated wavevectors could be missed, as could a weak one to a uniform strain.", "The Debye temperature is that of a Debye spectrum with the same mean frequency, and can lie far from the usual one, which rests on the sound waves.", "The dispersion's lines are in the reciprocal axes of the conventional cell, and run from Γ up to the wave that doubles the primitive cell. A point with * is interpolated, which is least sure for the lowest branches, and can make a real mode imaginary. At ζ = 0 the longitudinal modes have their shift for that direction.", "Wavevectors q are in the reciprocal axes of the conventional cell. After ≡ comes the shortest equivalent one.", "The remaining notes are on the crystal's structure and ground state.", "r²SCAN can choose the wrong magnetic order, or give one to a crystal that really has none."], "caution": "The crystal's structure or ground state is in some doubt; see the notes after the results.", "structure": {"cell": {"a": 6.068, "b": 8.148, "c": 3.05}, "sites": [["Cu", "4e", 0.25, 0.25, 0], ["Mg", "4d", 0, 0, 0.5], ["O", "4a", 0.25, 0, 0], ["O", "4g", 0, 0.25, 0.4017]], "relaxed_in": "r²SCAN", "starting_structure": "a calculated one from the Materials Project"}, "values": {"has_imaginary_modes": false, "highest_frequency_cm-1": 577, "optical_frequencies_at_gamma_cm-1": [142, 193, 211, 225, 228, 231, 302, 308, 316, 319, 363, 365, 372, 394, 432, 440, 462, 476, 519, 543, 560], "highest_longitudinal_frequency_at_gamma_cm-1": 577, "frequencies_at_zone_boundary_cm-1": {"q = (1/2, 1/2, 0)": [116, 116, 134, 134, 194, 194, 219, 219, 310, 310, 325, 325, 346, 346, 362, 362, 421, 421, 434, 434, 531, 531, 551, 551], "q = (1, 0, 0) ≡ (0, 1, 0)": [126, 141, 155, 176, 188, 194, 224, 227, 245, 272, 322, 325, 348, 348, 362, 388, 428, 473, 475, 480, 491, 495, 519, 528], "q = (0, 0, 1/2)": [130, 179, 186, 200, 228, 240, 246, 263, 334, 338, 339, 342, 350, 375, 421, 430, 433, 449, 457, 473, 508, 508, 515, 528], "q = (1, 0, 1/2)": [140, 165, 166, 186, 194, 195, 231, 258, 299, 317, 336, 345, 368, 368, 390, 429, 433, 448, 470, 493, 505, 520, 528, 534], "q = (1/2, 1/2, 1/2)": [158, 158, 169, 169, 205, 205, 291, 291, 311, 311, 368, 368, 384, 384, 410, 410, 432, 432, 468, 468, 500, 500, 528, 528]}, "dispersion_cm-1": {"(ζ, 0, 0)": {"ζ = 0": [0, 0, 0, 148, 193, 211, 225, 228, 241, 302, 308, 316, 319, 363, 365, 394, 417, 432, 440, 462, 519, 543, 560, 577], "ζ = 1/4*": [49, 62, 91, 149, 187, 210, 216, 224, 259, 310, 311, 317, 334, 359, 364, 394, 408, 423, 433, 462, 520, 547, 555, 567], "ζ = 1/2*": [91, 121, 146, 163, 170, 198, 206, 225, 300, 310, 319, 328, 331, 349, 372, 383, 383, 409, 460, 463, 517, 542, 543, 544], "ζ = 3/4*": [122, 142, 152, 167, 187, 199, 210, 225, 268, 283, 321, 336, 344, 355, 363, 372, 413, 438, 469, 474, 504, 520, 527, 532], "ζ = 1": [126, 141, 155, 176, 188, 194, 224, 227, 245, 272, 322, 325, 348, 348, 362, 388, 428, 473, 475, 480, 491, 495, 519, 528]}, "(0, ζ, 0)": {"ζ = 0": [0, 0, 0, 142, 193, 211, 225, 228, 231, 302, 308, 316, 321, 363, 365, 372, 394, 432, 440, 476, 519, 543, 558, 566], "ζ = 1/4*": [45, 51, 82, 141, 193, 207, 221, 226, 228, 306, 318, 330, 331, 349, 371, 375, 398, 427, 438, 477, 522, 545, 548, 560], "ζ = 1/2*": [86, 94, 138, 157, 197, 200, 210, 217, 225, 314, 322, 326, 346, 362, 368, 378, 418, 429, 435, 477, 519, 524, 543, 548], "ζ = 3/4*": [121, 122, 142, 190, 196, 201, 214, 216, 226, 293, 322, 323, 352, 352, 364, 392, 430, 442, 468, 475, 490, 514, 533, 534], "ζ = 1": [126, 141, 155, 176, 188, 194, 224, 227, 245, 272, 322, 325, 348, 348, 362, 388, 428, 473, 475, 480, 491, 495, 519, 528]}, "(0, 0, ζ)": {"ζ = 0": [0, 0, 0, 142, 200, 211, 228, 231, 236, 302, 308, 316, 319, 365, 372, 389, 423, 432, 462, 476, 519, 543, 543, 560], "ζ = 1/8*": [42, 59, 87, 149, 204, 215, 231, 245, 251, 312, 312, 326, 343, 368, 373, 394, 421, 426, 459, 465, 524, 540, 541, 556], "ζ = 1/4*": [83, 115, 149, 165, 213, 224, 230, 282, 297, 297, 324, 360, 366, 382, 393, 401, 402, 440, 442, 454, 525, 530, 535, 547], "ζ = 3/8*": [117, 160, 179, 186, 230, 230, 238, 274, 321, 333, 345, 350, 353, 369, 416, 421, 425, 447, 452, 454, 516, 519, 522, 535], "ζ = 1/2": [130, 179, 186, 200, 228, 240, 246, 263, 334, 338, 339, 342, 350, 375, 421, 430, 433, 449, 457, 473, 508, 508, 515, 528]}}, "density_of_states": {"bin_width_cm-1": 40, "percent_of_modes": [0, 1, 2, 8, 10, 8, 5, 7, 13, 11, 10, 9, 7, 10, 0]}, "mean_frequency_cm-1": 340, "mean_frequency_by_element_cm-1": {"Cu": 213, "Mg": 320, "O": 414}, "debye_temperature_of_the_mean_frequency_K": 652, "widest_gap_cm-1": 0, "zero_point_energy_meV_per_atom": 63.3, "vibrational_free_energy_meV_per_atom": {"50 K": 63, "100 K": 62, "200 K": 55, "298 K": 41, "600 K": -41, "1000 K": -205}, "vibrational_entropy_J_per_K_mol_atoms": {"50 K": 0.5, "100 K": 3.1, "200 K": 10.7, "298 K": 17.8, "600 K": 33.1, "1000 K": 45.3}, "isochoric_heat_capacity_J_per_K_mol_atoms": {"50 K": 1.6, "100 K": 6.6, "200 K": 15.5, "298 K": 19.7, "600 K": 23.4, "1000 K": 24.4}, "isochoric_specific_heat_at_298_K_J_per_g_K": 0.658, "mean_on_site_force_constant_N_per_m": {"Cu": 211, "Mg": 158, "O": 171}, "rms_displacement_along_one_axis_at_298_K_Å": {"Cu": 0.067, "Mg": 0.07, "O": 0.071}, "rms_displacement_along_one_axis_at_0_K_Å": {"Cu": 0.039, "Mg": 0.049, "O": 0.053}, "rms_displacement_by_axis_at_298_K_Å": {"Cu": {"a": 0.068, "b": 0.059, "c": 0.072}, "Mg": {"a": 0.071, "b": 0.066, "c": 0.072}, "O": {"a": 0.073, "b": 0.066, "c": 0.074}}}, "ground_state": {"method": "r²SCAN", "program": "dft", "energy_above_hull_meV_per_atom": 38, "magnetic_order": "antiferromagnetic"}, "notes_on_the_results": {"notes": ["The zone's boundary is listed only where a wave doubles the cell. The softest mode there has 68% of its kinetic energy on Cu, 20% on O and 12% on Mg, and moves the atoms mostly along c. Cu moves furthest.", "The spectrum has no gap wider than 6 cm⁻¹.", "The forces are those of its calculated antiferromagnetic order at 0 K.", "The remaining notes are on the crystal's structure and ground state.", "Learned potentials relaxed some other structures of this formula and put them higher, and DFT didn't calculate them, so one may still be lower.", "Without a U, the gap in r²SCAN of a compound with moments on an open d shell can be several times too narrow."]}, "run_times": {"this_property": ["r²SCAN single point, 53 runs (spin-polarised): from 18 s (16 atoms, 384 k-points) to 4.1 min (64 atoms, 96 k-points) on 16 vCPUs (AMD EPYC), summing to 79 min.", "PBEsol+U single point, 5 runs (16 atoms, spin-polarised): from 7 s (36 k-points, light settings) to 16 s (270 k-points) on 4 vCPUs (AMD EPYC), summing to 47 s.", "PBEsol+U search for the lowest filling of the orbitals, 2 runs (16 atoms, 20 k-points, spin-polarised, light settings): 9 to 14 s each on 4 vCPUs (AMD EPYC).", "PBEsol+U relaxation (16 atoms, 60 k-points, spin-polarised, 6 steps): 15 s on 4 vCPUs (AMD EPYC).", "PBEsol+U single point with band energies (16 atoms, 270 k-points, bands at 103 k-points, spin-polarised): 14 s on 16 vCPUs (AMD EPYC).", "PBEsol+U single point with band energies, 2 runs (16 atoms, 270 k-points, spin-polarised): 27 s (bands at 22 k-points) and 29 s (bands at 17 k-points) on 4 vCPUs (AMD EPYC).", "PBEsol+U DFPT permittivity and Born charges with their ground state (16 atoms, 144 k-points, 768-point k-mesh for the field's response in a reduced basis, spin-polarised): 3.6 min on 16 vCPUs (AMD EPYC).", "phonopy, phonon spectrum and thermal properties from given force constants (8 atoms): 2 s on 4 vCPUs (AMD EPYC).", "phonopy, phonon density of states from given force constants (8 atoms): 2 s on 4 vCPUs (AMD EPYC).", "phonopy, phonon dispersion from given force constants (8 atoms): 2 s on 4 vCPUs (AMD EPYC).", "Together these used 22 vCPU-hours."]}}